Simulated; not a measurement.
{"formula": "ScHf2Pd2", "space_group": "P4/mbm", "property": "optical response and colour of a metal", "method": {"name": "r²SCAN", "program": "dft", "known_error": "In our tests on 21 metals, its reflectance near 633 nm missed the measured one by 4 percentage points in the median, but by 19 to 28 in copper, TiN and AuAl₂, and in an earlier test by 38 in VN."}, "notes": ["The spectrum is that of independent particles, without local fields or spin–orbit coupling. The free electrons' damping isn't calculated, but taken as 0.1 eV. The transitions between bands are smeared by 0.1 eV, and their lifetimes, which would smooth peaks and dips, are left out.", "A reflectance is a flat surface's at normal incidence, and the colour is that of its mirror reflection in daylight. They and ε are means over polarisations. The film is free-standing and has that mean ε, and the sunlight is AM1.5G. The sphere is far smaller than the wavelength, and a value for a range is a mean over photon energy.", "The lowest plasmon is taken as the first energy at which ε₁ rises through zero with an ε₂ under 2, or under 5 if that zero is sharp. The strongest peak of energy loss can lie far higher. Over 8 eV ε₁ often grazes zero, so the plasmon can be many eV wide, and another zero could have counted. Its energy hasn't been tested against measurement."], "structure": {"cell": {"a": 7.666, "c": 3.303}, "sites": [["Sc", "2a", 0, 0, 0], ["Hf", "4h", 0.1681, 0.6681, 0.5], ["Pd", "4g", 0.371, 0.871, 0]], "relaxed_in": "r²SCAN", "starting_structure": "a calculated one from the Alexandria database"}, "values": {"unscreened_plasma_energy_of_free_electrons_eV": 2.78, "least_unscreened_plasma_energy_over_polarisations_eV": 2.4, "polarisation_of_plasmon_and_onset": "across c", "lowest_plasmon_eV": 13.99, "interband_onset_eV": null, "reflectance_percent": {"450 nm": 44, "550 nm": 60, "633 nm": 61, "650 nm": 61}, "permittivity_at_633_nm": {"ε1": -6.7, "ε2": 21}, "interband_ε2": {"0.5 eV": 68, "0.75 eV": 46, "1 eV": 48, "1.25 eV": 49, "1.5 eV": 26, "2 eV": 20, "3 eV": 7.7, "5 eV": 9.7}, "plasmonic_quality_−ε1/ε2_at_633_nm": 0.32, "colour_CIELAB": {"L*": 81, "a*": -3, "b*": 14, "C*": 14}, "sunlight_absorbed_by_an_opaque_piece_percent": 40, "daylight_through_a_10_nm_film_percent": 28, "width_of_hyperbolic_range_eV": 0.0, "absorption_of_a_small_sphere_in_water_um2_per_um3": {"400 to 700 nm": 22, "700 to 1350 nm": 4.4}, "mean_interband_ε2_from_800_to_2500_nm": 47}, "ground_state": {"method": "r²SCAN", "program": "dft", "energy_above_hull_meV_per_atom": 118, "magnetic_order": "none"}, "notes_on_the_results": {"notes": ["The free electrons' plasma energy is 2.78 eV (3.0 across c and 2.4 along c). The plasmon is given for light polarised across c, where the crystal conducts best. That polarisation's ε₁ first rises through zero at 0.66 eV, but with an ε₂ of 36 that is too damped to count as a plasmon. The lowest zero that is sharp, or has little loss, is the plasmon at 13.99 eV.", "Up to 8 eV, the mean ε₂ of the transitions between bands has a local peak of 12 at 4.2 eV. For light polarised across c, the ε₂ of the transitions between bands is already over 1 at 0.3 eV, the lowest energy that is looked at, so no onset is given. A clear window, in which it stays under 1 just above the plasmon, is looked for only where the plasmon lies under 5 eV.", "At 633 nm, depending on the polarisation, it reflects 58% across c and 66% along c, a contrast of 8 points.", "Between 0.5 and 5 eV, a small sphere of it in water absorbs with its most prominent peak at 2.84 eV, where its cross-section for each volume is 35 μm² per μm³ and ε is −3.3 + 6.3i for the polarisation that absorbs most. By 5 eV that cross-section has risen further, to 54. The sphere's plasmon needs ε₁ near −3.5 and a small ε₂.", "From 2.69 eV to 3.16 eV, ε₁ is negative for one polarisation and positive for another, and that is the widest of several such stretches. But to count as hyperbolic it has to be larger in size than ε₂ in both, and no such range is 0.05 eV wide. Within that stretch it comes nearest at 2.95 eV, where ε is 1.9 + 8.0i across c and −1.7 + 6.8i along c."]}, "run_times": {"this_property": ["r²SCAN single point with independent-particle optics (10 atoms, 288 k-points, 144-point k-mesh for the optics, 207 bands, k·p interpolation between the k-points): 2.3 min on 4 vCPUs (Intel Xeon)."]}}